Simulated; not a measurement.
{"formula": "K2UMoO6", "space_group": "I4/mmm", "property": "a calculation that gave no result", "of": {"calculation": "magnetocrystalline anisotropy", "settings": {"functional": "r2SCAN", "self-consistent": true}}, "method": {"name": "magnetocrystalline anisotropy, for the crystal as relaxed in r²SCAN+U (U = 1 eV on uranium and 2.7 eV on Mo)", "program": "dft"}, "notes": ["The remaining notes are on the crystal's structure and ground state.", "The gap in r²SCAN+U may be too narrow, but a U on Mo or W can also open a gap in a crystal that is really a metal.", "r²SCAN+U can choose the wrong magnetic order, or give one to a crystal that really has none.", "With a U, an order of the d orbitals can distort a crystal far more than it really does."], "structure": {"cell": {"a": 5.83, "c": 8.268}, "sites": [["K", "4d", 0, 0.5, 0.25], ["U", "2a", 0, 0, 0], ["Mo", "2b", 0, 0, 0.5], ["O", "4e", 0, 0, 0.246], ["O", "8h", 0.2572, 0.2572, 0]], "relaxed_in": "r²SCAN+U (U = 1 eV on uranium and 2.7 eV on Mo)", "starting_structure": "a calculated one from the Alexandria database"}, "ground_state": {"method": "r²SCAN+U", "program": "dft", "energy_above_hull_meV_per_atom": 77, "magnetic_order": "antiferromagnetic"}, "notes_on_the_results": {"notes": ["The anisotropy is not settled, since r²SCAN loses the gap that the crystal has in its ground state; and since second variation fails for a 5f shell, and self-consistent runs alone aren't made for an order of so low a symmetry. The finest k-mesh has 168 points, with a smearing of 0.1 eV.", "The remaining notes are on the crystal's structure and ground state.", "The crystal's structure is within 0.1 Å of space group Fm-3m.", "The crystal's relaxation began in space group Fm-3m with 10 atoms in the primitive cell, and didn't keep that symmetry."]}, "run_times": {"this_calculation": ["r²SCAN single point with force-theorem magnetic anisotropy, stopped by an error (20 atoms, 36 k-points, spin-polarised): 51 s on 16 vCPUs (Intel Xeon).", "r²SCAN single point (20 atoms, 36 k-points, spin-polarised): 77 s on 4 vCPUs (Intel Xeon).", "r²SCAN single point (20 atoms, 168 k-points, spin-polarised): 75 s on 16 vCPUs (Intel Xeon).", "pymatgen, Ewald sums of magnetic dipoles: 1 s on 4 vCPUs (AMD EPYC).", "Together these used 39 vCPU-minutes."]}}